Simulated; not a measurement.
{"formula": "RbBe2VF8", "space_group": "R-3", "property": "magnetic ordering temperature, exchange couplings and magnons", "method": {"name": "r²SCAN+U (U = 1 eV on V) fit to collinear orders' energies, with a classical Monte Carlo", "program": "The DFT code and UppASD 6.0.2", "known_error": "On oxides and fluorides with a U it was mostly too low, and came within a quarter of the measured ordering temperature for 7 of 9 in our first test but only 1 of 11 in a second, where it gave 0.1 to 2 times the measured one, and it was far too high for a ferromagnetic iodide."}, "notes": ["These values belong to the calculated collinear order, which may well not be the real one, and another order would have others.", "The couplings are from the energies of collinear orders, with the relaxed crystal held. 6 runs were made, in cells of up to 24 atoms. The k-meshes have 36 to 49 points.", "The Curie–Weiss temperature is much rougher than an ordering temperature, and can have the wrong sign where couplings compete.", "A coupling's neighbours are the number of such pairs that an atom of its first site has, on average.", "With the same couplings, quantum spins S would have mean-field and Curie–Weiss temperatures (S + 1)/S times as large as these classical ones.", "With a U the couplings and magnons may still be too strong. Classical spins order too low, which can hide that in the temperature.", "The remaining notes are on the crystal's structure and ground state.", "In our tests on five chlorides and bromides, the gap in r²SCAN with a U was up to 1.5 eV too narrow. We have tested no fluoride, whose gap may be several eV too narrow.", "r²SCAN+U can choose the wrong magnetic order, or give one to a crystal that really has none."], "caution": "Some of these results are doubtful; see the notes after them.", "structure": {"cell": {"a": 4.819, "c": 24.337}, "sites": [["Rb", "3a", 0, 0, 0], ["Be", "6c", 0, 0, 0.2374], ["V", "3b", 0, 0, 0.5], ["F", "6c", 0, 0, 0.2982], ["F", "18f", 0.0136, 0.3807, 0.8804]], "relaxed_in": "r²SCAN+U (U = 1 eV on V)", "starting_structure": "a calculated one from the Alexandria database"}, "values": {"curie_temperature_K": 0.22, "mean_field_temperature_K": 0.45, "curie_weiss_temperature_K": 0.45, "model_keeps_the_order": true, "magnon_bandwidth_meV": 0.18, "mean_spins_with_what_they_induce_μB": {"V": 2.0}, "chief_couplings": [{"pair": "V–V", "distance_Å": 4.82, "neighbours": 6, "J_meV": 0.02}]}, "ground_state": {"method": "r²SCAN+U", "program": "dft", "energy_above_hull_meV_per_atom": 8, "magnetic_order": "ferromagnetic", "kind_of_order_is_decided_in_this_method": false}, "notes_on_the_results": {"notes": ["They are fitted to E = −Σ J e·e over pairs of unit vectors, so a positive J favours parallel spins. There are 2 couplings, out to 8.6 Å, which take in those of longer bonds. Of the couplings, 1 is too small to tell from none, and taken as none. The fit has no separate term for one bond within that reach, at 8.35 Å, so its coupling is either missing or taken in by others. The fit misses the energies by 0.00 meV per spin, where those energies span 0.08 meV per spin.", "All of one atom's couplings add up to: V +0.12 meV.", "In the model this order is stable against every small turn, so no spiral, canting or other order lies lower.", "In one direction its order has next to no stiffness, since its layers or chains are hardly coupled or since couplings cancel, and a lone layer or chain of such spins never quite orders. So the Monte Carlo's figure is only an estimate: the temperature at which the order spreads across the finite sample that was simulated, or across one of its layers. Whether and where the real crystal orders would depend on its anisotropy and on quantum fluctuations, which are left out.", "The magnons are from linear spin-wave theory without anisotropy, and some spins twist almost freely, at least in one direction, so no stiffness is given for the long waves.", "The remaining notes are on the crystal's structure and ground state.", "The magnetic order is undecided, since the lowest states are too close to rank with confidence."]}, "run_times": {"this_property": ["r²SCAN+U single point, 6 runs (24 atoms, spin-polarised): from 8 s to 34 s (both of those: 36 k-points) on 16 vCPUs (Intel Xeon), summing to 1.7 min.", "UppASD, classical Heisenberg Monte Carlo temperature scan with the model's ground state and spin waves (1 spin and 3 couplings per cell, supercells of some thousands of spins): 36 s on 16 vCPUs (AMD EPYC).", "Together these used 36 vCPU-minutes."]}}